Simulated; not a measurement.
{"formula": "CsAcMo2O7", "space_group": "P4/mmm", "property": "effective masses", "method": {"name": "r²SCAN+U without spin–orbit coupling or phonons, as the bare bands' conductivity masses, averaged over each edge's carriers at 300 K", "program": "The DFT code and BoltzTraP2 26.3.1", "known_error": "We have no test on magnets, whose masses depend strongly on the functional and the U."}, "notes": ["A carrier's mass is the harmonic mean over directions.", "The distance to the next band is the least at one k-point, among the states within 0.1 eV of the edge.", "Spin–orbit coupling on its heavy atoms can change the masses markedly.", "The moments are held in their order, which a real crystal may have lost at 300 K. Another order, even of nearly the same energy, can halve or double a heavy mass.", "Values are capped at 50 mₑ. A heavier mass is only rough, and the interpolation's noise can make it far too light.", "These masses can depend strongly on the U, and with the same U two codes differed by a quarter in one of our tests. Real carriers in such a crystal may hop as small polarons, which are left out.", "The remaining notes are on the crystal's structure and ground state.", "The gap in r²SCAN+U may be too narrow, but a U on Mo or W can also open a gap in a crystal that is really a metal.", "r²SCAN+U can choose the wrong magnetic order, or give one to a crystal that really has none.", "A U can give moments to a compound with one d electron that really has none, as it does the metal SrVO₃, and VO₂, whose ions really pair."], "values": {"electron_mass_mₑ": 2.5, "electron_masses_by_direction_mₑ": {"in the ab plane": 1.8, "along c": 11}, "electron_density_of_states_mass_mₑ": 8.9, "effective_density_of_conduction_states_at_300_K_per_cm3": 6.7e+20, "distance_to_the_next_conduction_band_of_its_spin_eV": 0.0, "hole_mass_mₑ": 2.3, "hole_masses_by_direction_mₑ": {"in the ab plane": 1.5, "along c": "over 50"}, "hole_density_of_states_mass_mₑ": 5.7, "effective_density_of_valence_states_at_300_K_per_cm3": 3.4e+20, "distance_to_the_next_valence_band_of_its_spin_eV": 0.0}, "structure": {"cell": {"a": 3.966, "c": 10.848}, "sites": [["Cs", "1a", 0, 0, 0], ["Ac", "1b", 0, 0, 0.5], ["Mo", "2h", 0.5, 0.5, 0.2995], ["O", "1d", 0.5, 0.5, 0.5], ["O", "2h", 0.5, 0.5, 0.1404], ["O", "4i", 0, 0.5, 0.3317]], "relaxed_in": "r²SCAN+U (U = 2.7 eV on Mo)", "starting_structure": "a calculated one from the Alexandria database"}, "ground_state": {"method": "r²SCAN+U", "program": "dft", "energy_above_hull_meV_per_atom": 0, "magnetic_order": "antiferromagnetic"}, "notes_on_the_results": {"notes": ["Holes: 1.54 mₑ in the ab plane and over 580 along c, with a harmonic mean of 2.31. Their density-of-states mass, with all bands and valleys, is 5.74 mₑ. Two bands of one spin meet at the edge, to within 5 meV.", "The magnetic cell is twice as large as the crystal's primitive cell. That folds the bands, so the next band can be the same one, brought from another wavevector."]}, "run_times": {"this_property": ["r²SCAN+U single point with band energies, 7 runs (22 atoms, 147 k-points, spin-polarised): from 27 s (bands at 2 k-points) to 6.5 min (bands at 320 k-points) on 16 vCPUs (Intel Xeon), summing to 19 min.", "BoltzTraP2, band interpolation and Boltzmann transport (22 atoms, 12 bands, 637 irreducible k-points): 19 s on 4 vCPUs (AMD EPYC).", "Together these used 5.2 vCPU-hours."]}}